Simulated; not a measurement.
{"property": "capture of carriers at a defect's level", "host": "monoclinic ZrO₂", "formula": "ZrO2", "space_group": "P2_1/c", "defect": "Co on a site of Zr", "symbol": "Co_Zr", "level": "(+1/0)", "series": ["Capture at the levels of Co_Zr in monoclinic ZrO₂", "Capture at the (+1/0) level of Co_Zr in monoclinic ZrO₂, alone and with a neighbouring defect", "Capture at the (+1/0) level of defects on a site of Zr in monoclinic ZrO₂", "Capture at the (+1/0) level of Co on a cation's site, in several hosts"], "method": "Every value is calculated by DFT, and not measured, in our plane-wave PAW DFT code. Each is under its method's name: the screened hybrid HSE06; DD-r²SCAN, which is r²SCAN with a share of 1/ε∞ = 0.206 of unscreened exact exchange; the middle-range hybrid HISS; or plain r²SCAN, whose gap is too narrow. The cell has 144 sites, on r²SCAN's lattice, with one mean-value k-point and smooth cutoffs centred on 510 eV (HSE06 and HISS) and 540 eV (DD-r²SCAN and r²SCAN). Each charge's start came from a search of many sites, shapes and spins in r²SCAN and HSE06. HSE06 relaxed those starts. To find two states that a downhill path joins, one charge's structure is then given the other charge and relaxed. Each method relaxed both states at those spins, and followed each along the line through the minima, with closed shells kept unpolarised. Lower electronic states were searched for at both minima's structures, and not at the other points. The points take a looser SCF tolerance than the default, which moved a test's energy by under 0.2 meV. Where the carrier leaves its orbital on the defect, the difference of the two curves is extended as a straight line. Levels have Kumagai and Oba's correction (Phys. Rev. B 89, 195205), and count from that method's own band edges. The ions beyond the cell are added, as a second vibration that a point charge displaces, to the relaxation energies, Huang–Rhys factors, light, barriers and cross-sections. Cross-sections follow Alkauskas, Yan and Van de Walle (Phys. Rev. B 90, 075202), on each method's anharmonic curves. All take HSE06's electron–phonon coupling with the bands within 26 meV of the edge, uncorrected for the cell's charge, and a point charge's Sommerfeld factor at HSE06's harmonic mean mass. That analysis is by our own code. There is no spin–orbit coupling, dispersion term, vibrational entropy or narrowing of the gap by vibrations.", "lab_check": {"result": "This kind missed most of the marks that were set before it was compared with measurements. Only its levels passed. The figures are HSE06's, mostly for Si, Ge and GaN, and no gate oxide or silicon nitride was checked.", "levels": "Passed in HSE06 and DD-r²SCAN, and missed in the other two. 55 of 57 were found, and missed by 0.13 eV on average (10% of the gap), and by up to 0.67. DD-r²SCAN's missed by 0.13, HISS's by 0.18 and r²SCAN's by 0.28. Differences within a host missed by 0.14 eV, which is 90% of their mean size, though those over 0.2 eV had the right sign in 93% of pairs. The only three in oxides (Ga₂O₃ and ZnO) were all about 0.4 eV too shallow (34 to 71% of their depth). HSE06's gaps of GaN and AlN are 8% too narrow, and the other hybrids' 5 to 16% too wide. Oxides' gaps may be further off.", "relaxation_energies": "Missed. 20 were too large by 0.17 eV on average (53% of the measured mean), as an offset and not a factor, and the other hybrids' were larger still. In GaN about 0.07 eV of that comes from how the measured ones are defined. Changes within a host were good to 28%, and those over 0.1 eV had the right sign in 96% of pairs. Ten phonon energies were 37% too low, largely as they leave out the ions beyond the cell.", "light": "Missed. All 16 energies were too low, by 0.45 eV on average (17%; DD-r²SCAN's missed by 12% and HISS's by 11%) and by up to 1.3 in ZnO, though changes over 0.2 eV within a host all had the right sign. Ten widths in GaN were within 11% on average, but their order was unreliable.", "cross_sections": "Missed badly. 30 of 44 got a value. The 16 that release under three times their relaxation energy were off by a median factor of 10, and by up to 10⁵. The other 14 were off by a median factor of about 6,000, and by up to 10¹⁰ or more, nearly all too low, as were all 7 at attractive centres.", "barriers": "Missed. The cross-sections' own had a value for only 11, which missed by 0.02 eV on average, or as much as their size. Of the 16 classical barriers on the curves, 8 were under 0.1 eV, and the rest were 0.12 to 2.3 eV. So a high barrier or a small cross-section here doesn't show that the real capture is slow."}, "known_error": "A random sample, of 69 levels of 25 defects, was repeated in HSE06 in a cell about twice as large, at one k-point. In gaps over 2 eV the levels moved by 0.3% of the gap on average, the relaxation energies by 1.5% of their mean and the barriers by 5% of theirs. In narrower gaps those were 1.3%, 7% and 27%, the last mostly in a few cases. Cross-sections typically moved under twofold, but at worst by over 10⁵ (in Ge). By the later, fuller set of those repeats, about one in nine distances between the minima, and one in seven Huang–Rhys factors, moved by 10% or more. Searching 26 crossings in all coordinates changed their barriers by about 20% of their mean, and lowered 5 by over 0.1 eV. In a small cell, VASP's HSE06 repeated 172 sums of the two relaxation energies to 0.3% of their mean in the wider gaps, and to 0.5% in the narrower. In one more it ended in another electronic state, and was 55% higher. A barrier that rests on an extended curve is rough. Searching 47 defects again, with three times the random moves, found a state that was over 0.1 eV lower at 5 of their 154 stable charges (3%), all in oxides.", "definitions": "Q is the mass-weighted distance along the straight line from the higher charge's minimum (x = 0) to the lower's (x = 1). A charge's relaxation energy is its energy at the other's structure above its own minimum. Its phonon energy is from the cell's curvature along Q about that minimum, and its Huang–Rhys factor counts the phonons in its relaxation. A barrier on the curves is the least classical energy at which the two states meet, with the carrier at its band's edge. Tunnelling or a crossing off the line can make a real activation energy far lower, and a repulsive centre's field adds to it. Marcus's is (released − λ)²/4λ, for the mean relaxation energy λ, where the two are within twofold. A capture is inverted if it releases more than the final charge's relaxation energy. Light's energies are vertical ones, between the level and that band's edge. They're given where they lie in the gap and both charges keep the carrier on the defect, and don't show that it glows. A width is at half height, for a Gaussian. It takes one vibration along the line for all those in the cell, and so is narrower than they would give wherever soft and stiff ones both take part. A cross-section is for direct capture by many phonons alone, into one final structure, and is the coefficient over √(3kT/m), with the density-of-states mass. It leaves out capture through excited or hydrogen-like states, other vibrations, Auger capture and light, so a real one can be far larger. The carrier is taken to be in its band, though many oxides trap holes by themselves. A host's atom between the sites, with an empty site beside it, has sometimes just swung aside by about 1 Å, with its bonds whole. A small v is a vacancy.", "notes_with_values_in_HSE06_unless_they_name_another_method": ["In this host HSE06 traps a hole with no defect, about 0.18 eV from its band's edge. So a defect binds one only by as much as its level is deeper than that.", "Some of these results are doubtful; see the notes after them."], "band_gap_eV": {"HSE06": 5.29, "DD-r²SCAN": 6.01, "HISS": 6.14, "r²SCAN": 4.15}, "level_above_valence_band_eV": {"HSE06": 0.56, "DD-r²SCAN": 0.76, "HISS": 0.94, "r²SCAN": 0.08}, "distance_between_the_minima_u½Å": {"HSE06": 2.07, "DD-r²SCAN": 1.95, "HISS": 2.76, "r²SCAN": 3.44}, "longest_move_of_an_atom_Å": {"HSE06": 0.2, "DD-r²SCAN": 0.18, "HISS": 0.25, "r²SCAN": 0.36}, "part_of_each_relaxation_energy_from_ions_beyond_the_cell_eV": 0.27, "states": [{"charge": 1, "net_spin_μB": 4, "structure_in_HSE06": "One Co lies 0.39 Å from a 7-fold site of Zr, with 6 O at 1.73 to 2.19 Å.", "relaxation_is_a_rough_one_from_an_extended_curve_in": "HSE06, DD-r²SCAN and r²SCAN", "relaxation_energy_eV": {"HSE06": 0.89, "DD-r²SCAN": 0.86, "HISS": 1.14, "r²SCAN": 0.93}, "phonon_energy_meV": {"HSE06": 38, "DD-r²SCAN": 38, "HISS": 34, "r²SCAN": 27}, "Huang_Rhys_factor": {"HSE06": 19.0, "DD-r²SCAN": 19.0, "HISS": 28.0, "r²SCAN": 28.0}}, {"charge": 0, "net_spin_μB": 5, "structure_in_HSE06": "One Co lies 0.33 Å from a 7-fold site of Zr, with 6 O at 1.84 to 2.15 Å.", "relaxation_energy_eV": {"HSE06": 1.15, "DD-r²SCAN": 1.1, "HISS": 1.55, "r²SCAN": 1.27}, "phonon_energy_meV": {"HSE06": 40, "DD-r²SCAN": 42, "HISS": 40, "r²SCAN": 30}, "Huang_Rhys_factor": {"HSE06": 25.0, "DD-r²SCAN": 23.0, "HISS": 35.0, "r²SCAN": 36.0}}], "electron_capture": {"reaction": "Co_Zr(+1) + e⁻ → Co_Zr(0)", "centre": "attractive", "energy_released_eV": {"HSE06": 4.73, "DD-r²SCAN": 5.25, "HISS": 5.2, "r²SCAN": 4.07}, "barrier_rests_on_an_extended_curve_in": "HSE06, DD-r²SCAN and HISS", "barrier_on_the_curves_eV": {"DD-r²SCAN": "over 2.5", "r²SCAN": "over 2.5"}, "Marcus's_barrier_eV": {"HSE06": "over 2.5", "DD-r²SCAN": "over 2.5", "HISS": "over 2.5", "r²SCAN": 1.99}, "emitted_light_eV": {"HSE06": 3.58, "DD-r²SCAN": 4.15, "HISS": 3.64, "r²SCAN": 2.8}, "its_width_at_0_K_eV": {"HSE06": 0.61, "DD-r²SCAN": 0.6, "HISS": 0.64, "r²SCAN": 0.49}, "doubts_on_the_cross_section": "In HSE06 the capture releases over three times its relaxation energy, where one vibration gives far too little, and other routes usually take over. An attractive centre often captures much faster through its hydrogen-like states.", "direct_multiphonon_cross_section_at_300_K_cm²": {"HSE06": "under 1e-24", "DD-r²SCAN": "under 1e-24"}, "in_HSE06": {"coupling_eV_per_u½Å": 0.013, "coupling_taken_at": "Co_Zr(+1)", "Sommerfeld_factor_at_300_K": 9.7}}, "hole_capture": {"reaction": "Co_Zr(0) + h⁺ → Co_Zr(+1)", "centre": "neutral", "energy_released_eV": {"HSE06": 0.56, "DD-r²SCAN": 0.76, "HISS": 0.94, "r²SCAN": 0.08}, "barrier_rests_on_an_extended_curve_in": "HSE06, DD-r²SCAN and r²SCAN", "barrier_on_the_curves_eV": {"HSE06": 0.04, "DD-r²SCAN": 0.0, "HISS": 0.01}, "Marcus's_barrier_eV": {"HSE06": 0.05, "DD-r²SCAN": 0.01, "HISS": 0.03, "r²SCAN": 0.23}, "absorbed_light_that_frees_the_carrier_eV": {"HSE06": 1.71, "DD-r²SCAN": 1.86, "HISS": 2.5, "r²SCAN": 1.36}, "doubts_on_the_cross_section": "The coupling along the line is very weak, as it is where symmetry forbids it, so other vibrations, or a band just past the edge, may carry the capture.", "direct_multiphonon_cross_section_at_300_K_cm²": {"HSE06": 1.3e-17, "DD-r²SCAN": 3.8e-17}, "its_range_among_the_hybrids_in_decades": 0.5, "in_HSE06": {"coupling_eV_per_u½Å": 0.0016, "coupling_taken_at": "Co_Zr(+1)", "Sommerfeld_factor_at_300_K": 1.0, "coefficient_at_300_K_cm³_per_s": 8.5e-11, "cross_section_cm²": {"150 K": 1.7e-17, "450 K": 1.2e-17}, "its_activation_energy_near_300_K_eV": -0.01}}, "agreement_between_methods": {"the_level_lies": {"in the gap's lower half": "HSE06, DD-r²SCAN, HISS and r²SCAN"}, "the_lower_barrier_on_the_curves_is": {"the hole's": "HSE06, DD-r²SCAN, HISS and r²SCAN"}, "the_electron's_capture_is": {"inverted": "HSE06, DD-r²SCAN, HISS and r²SCAN"}, "the_hole's_capture_is": {"not inverted": "HSE06, DD-r²SCAN, HISS and r²SCAN"}, "range_of_λ_among_the_hybrids_as_percent_of_its_mean": 33}, "atoms_in_HSE06": {"orbital_that_takes_the_carrier": "By Löwdin's projections at x = 0.5 and one k-point, which can make like atoms differ, it has 27% on O2 (mostly p), 19% on Co1 (mostly d), 14% on O3 (mostly p), 13% on O1 (mostly p) and 11% on O4 (mostly p), and 2% on the half of the atoms that is furthest from the defect.", "bonds_and_near_distances_that_change_most_Å_from_+1_to_0": ["O4–Zr2 2.517 → 2.304", "O2–Co1 1.908 → 2.061", "O3–Co1 1.932 → 2.079", "O1–Zr1 2.252 → 2.106", "O4–Co1 2.022 → 2.150", "O1–Co1 1.729 → 1.838"], "columns": "atom | place at x = 0, in Å from the defect's middle | move to x = 1, in Å | moments at x = 0 and 1, in μB | Bader charges likewise", "nearest_atoms": ["Co1 | 0.00 0.00 0.00 | 0.00 0.00 -0.08 | 2.59 3.19 | 1.82 1.81", "O1 | 1.50 0.85 -0.01 | 0.11 0.03 0.01 | 0.31 0.29 | -1.05 -1.22", "O2 | 0.72 -0.84 1.55 | 0.05 -0.06 0.06 | -0.11 0.12 | -1.15 -1.28", "O3 | -1.44 -1.17 0.53 | -0.08 -0.07 0.07 | 0.03 0.11 | -1.26 -1.36", "O4 | -0.74 1.06 -1.55 | 0.01 0.14 -0.14 | -0.01 0.07 | -1.27 -1.35", "O5 | -1.17 1.41 0.98 | 0.03 -0.02 -0.06 | 0.10 0.08 | -1.33 -1.35", "O6 | 1.09 -1.60 -1.02 | 0.01 0.03 0.00 | 0.91 0.88 | -0.77 -0.79", "Zr1 | 2.89 2.45 -0.80 | -0.03 -0.05 0.04 | 0.01 0.02 | 2.74 2.73", "Zr2 | 0.40 2.82 -2.94 | -0.03 -0.02 0.01 | 0.00 0.00 | 2.72 2.73"]}, "curves_in_HSE06": {"columns": "x | Q in u½Å | the cell's energy in eV above its own minimum, of Co_Zr(+1) | of Co_Zr(0). Brackets mark a point that the curve leaves out, as one charge's electrons are changing their state there or before it, and a dash one that wasn't obtained.", "points": ["-1.60 | -3.33 | 2.630 | (6.163)", "-1.23 | -2.54 | 1.427 | (4.462)", "-0.84 | -1.75 | 0.628 | 3.241", "-0.45 | -0.94 | 0.167 | 1.935", "0.00 | 0.00 | 0.000 | 0.882", "0.25 | 0.52 | 0.044 | 0.486", "0.50 | 1.04 | 0.167 | 0.212", "0.75 | 1.55 | 0.355 | 0.052", "1.00 | 2.07 | (0.567) | 0.000", "1.41 | 2.92 | (0.699) | 0.135", "1.86 | 3.86 | (1.136) | 0.597", "2.32 | 4.82 | (1.915) | 1.408", "2.79 | 5.79 | – | 2.623"]}, "host_crystal": {"primitive_cell_Å": ["5.1534 0.0000 -0.0098", "0.0000 5.2249 0.0000", "-0.8617 0.0000 5.2606"], "supercell_matrix": [[-1, -2, -1], [1, -2, 1], [-2, 1, 1]], "nearest_image_Å": 12.5, "means_over_directions_in_r²SCAN": {"optical_permittivity": 4.86, "static_permittivity": 20.1, "mean_longitudinal_optical_phonon_meV": 87}, "masses_of_one_band_and_valley_in_HSE06": {"electron": {"density_of_states": 3.1, "harmonic_mean": 1.4}, "hole": {"density_of_states": 3.3, "harmonic_mean": 2.6}}}, "notes_on_the_results": {"notes_with_values_in_HSE06_unless_they_name_another_method": ["The search for starts, in HSE06 or r²SCAN, met a state well under its own lowest Co_Zr(+1), at this charge or another, in which the host had rearranged further or another defect had formed. That state wasn't taken as a start.", "In the search for starts Co_Zr(+1) had another spin within 0.1 eV, so its spin is undecided.", "In r²SCAN the search's lowest Co_Zr(+1) had a net spin of 2 μB, but that method's values here are at HSE06's spin.", "In r²SCAN the search's lowest Co_Zr(0) had a net spin of 1 μB, but that method's values here are at HSE06's spin.", "In HISS and r²SCAN an atom ended over 0.25 Å from its start, so the values are for another structure than HSE06's.", "In HISS Co_Zr(0) changes its electronic state on the way to the conduction band, probably as its remaining hole hops to the carrier's atom. Its curve is extended from before that change.", "With no defect, this host traps two holes in HSE06 as an O–O bond, and this level is little deeper than that, if at all. "]}, "run_times": ["HSE06 relaxation and search for lower electronic states in our DFT code, 3 runs (144 atoms): 47 to 62 s each on one H200.", "HSE06 in our DFT code: both charges' relaxations, the points of both curves, and the searches for lower electronic states (144 atoms): 440 s on one H200.", "HSE06 relaxation of the perfect supercell, and band edges in the primitive cell, in our DFT code (144 atoms): 16 s on one H200.", "HSE06 electron–phonon couplings with the band edges in our DFT code (144 atoms): 98 s on one H200.", "DD-r²SCAN in our DFT code: both charges' relaxations, the points of both curves, and the searches for lower electronic states (144 atoms): 518 s on one H200.", "DD-r²SCAN relaxation of the perfect supercell, and band edges in the primitive cell, in our DFT code (144 atoms): 24 s on one H200.", "HISS in our DFT code: both charges' relaxations, the points of both curves, and the searches for lower electronic states (144 atoms): 426 s on one H200.", "HISS relaxation of the perfect supercell, and band edges in the primitive cell, in our DFT code (144 atoms): 33 s on one H200.", "r²SCAN in our DFT code: both charges' relaxations, the points of both curves, and the searches for lower electronic states (144 atoms): 1,149 s on 32 vCPUs (AMD EPYC).", "r²SCAN relaxation of the perfect supercell, and band edges in the primitive cell, in our DFT code (144 atoms): 12 s on 32 vCPUs (AMD EPYC)."]}